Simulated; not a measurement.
{"formula": "MoFe2B4", "space_group": "Immm", "property": "pair of antisites", "of": {"defect": "Fe and Mo on each other's sites", "charge": 0}, "method": {"name": "r²SCAN supercell, relaxed in a fixed cell", "program": "dft", "known_error": "It wasn't checked against measurement; in our tests larger cells changed it by up to 0.52 eV, and may change it by more where the two atoms aren't neighbours or leave their sites."}, "notes": ["Two nearby atoms of unlike elements, from among B, Fe and Mo, were exchanged in an antiferromagnetic supercell of 98 atoms that repeats every 9.1 Å, and all atoms were relaxed in the fixed cell.", "An element's sites are numbered in the order in which the structure lists them.", "The remaining notes are on the crystal's structure and ground state.", "r²SCAN puts the magnetic metals Cr, Fe and Co too low in energy beside many of their compounds, so one that has been made can seem unstable, most of all where that element is among its competing phases.", "r²SCAN can give a metal moments that are too large, or that the real one lacks, and can choose the wrong order."], "caution": "Some of these results are doubtful; see the notes after them.", "values": {"energy_to_exchange_two_nearby_atoms_eV": 1.43}, "structure": {"cell": {"a": 2.968, "b": 3.103, "c": 12.72}, "sites": [["Mo", "2a", 0, 0, 0], ["Fe", "4j", 0.5, 0, 0.1842], ["B", "4i", 0, 0, 0.4273], ["B", "4j", 0.5, 0, 0.3504]], "relaxed_in": "r²SCAN", "starting_structure": "a calculated one from the Materials Project"}, "ground_state": {"method": "r²SCAN", "program": "dft", "energy_above_hull_meV_per_atom": 30, "magnetic_order": "antiferromagnetic"}, "notes_on_the_results": {"notes": ["Those differ slightly, which adds to the error of any difference between the runs, and can by itself fail a check.", "The cheapest pair that stays exchanged is Fe–Mo (2.77 Å), whose exchange takes 1.43 eV.", "The mean distance to the atoms that were nearest to each site goes from 2.15 to 2.22 Å with Mo on Fe's site (7 B) and from 2.38 to 2.36 Å with Fe on Mo's site (12 B, which end at 2.28 to 2.50 Å).", "The exchanged atoms' moments: Fe +2.6 μB, against +1.9 on its own site. Each is counted in a sphere whose size follows the atom's shortest bond, so part of a change can come from that.", "A learned potential (PET-OMat) gave DFT its first guesses, and found no other low minimum by pushing the atoms around this pair, leaving aside any in which it goes back. Also relaxed: B1–Fe (3.43 Å) from a pushed guess, 3.98 eV higher; B1–Fe (3.63 Å) from a pushed guess, 3.99 eV higher; B1–Fe (3.43 Å) from its first guess, 4.08 eV higher; B1–Fe (3.62 Å) from its first guess, 4.37 eV higher; B1–Fe (3.62 Å) from a pushed guess, 4.41 eV higher; B1–Fe (3.63 Å) from its first guess, 4.45 eV higher. Part of that comparison is only on the relaxation's coarser k-points. B1–Fe (2.09 Å), B1–Fe (2.11 Å), B2–Fe (2.19 Å), B2–Mo (2.45 Å) and B1–Mo (2.34 Å) don't count, since on relaxing one of the two atoms goes back to its own site. Further pairs were relaxed only with that potential, which puts B2–Fe (2.11 Å), B2–Mo (3.85 Å), B1–Mo (5.43 Å) and 2 more higher, though it can misrank them.", "The remaining notes are on the crystal's structure and ground state.", "In its magnetic order, a distortion strains the crystal by up to 0.2%, which is averaged out in the structure that is given."]}, "run_times": {"this_property": ["The learned potential PET-OMat, relaxations of a supercell with an antisite pair, 2 runs (98 atoms, 7 defect positions): 63 s to 1.7 min each on 16 vCPUs (AMD EPYC).", "r²SCAN relaxation in a fixed cell, 13 runs (98 atoms, 3×3×3 k-mesh, spin-polarised): from 1.9 min (4 steps) to 17 min (23 steps) on 16 vCPUs, summing to 89 min.", "r²SCAN single point, 21 runs (spin-polarised): from 9 s (14 atoms, 189 k-points) to 32 min (98 atoms, 210 k-points) on 16 vCPUs, summing to 2.6 h.", "r²SCAN relaxation in a fixed cell, 2 runs (98 atoms, 3×3×3 k-mesh, spin-polarised): 90 min (16 steps) and 2.1 h (8 steps) on 16 vCPUs.", "r²SCAN single point (98 atoms, 3×3×3 k-mesh, spin-polarised): 20 min on 16 vCPUs (Intel Xeon).", "Together these used 130 vCPU-hours.", "Its runs, timed or not, include those on the perfect crystal."]}}